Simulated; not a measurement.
{"formula": "Sr2ZnO3", "space_group": "Pnma", "property": "point defect", "of": {"defect": "Li on Zn's site"}, "method": {"name": "r²SCAN supercell at one k-point, searched from several starting structures in PBEsol, corrected for its size, and set against HSE06's band edges", "program": "VASP 6.6.1, with our DFT code for the band edges and the permittivity, and pydefect 0.10.1 for the correction", "known_error": "Twenty-four acceptors' levels were 0.26 eV from measured ones on average, and mostly too deep, and localised holes were up to 0.8 eV too deep; formation energies were 0.5 eV off for Schottky and Frenkel pairs, nearly all in halides, and a like calculation of neutral oxygen vacancies was 0.8 eV off."}, "notes": ["Charges from +1 to −1 were calculated, in a supercell of 96 atoms whose images lie 10.0 Å apart. There, at one mean-value k-point, away from Γ, VASP relaxed ten defect structures with PBEsol, and then, with r²SCAN, the best at each charge that the defect held. A relaxation stops, often at its first step in the second functional, once it is predicted to gain under 4 meV more in the first or 8 meV in the second, and that gain is counted. One that runs out of steps may have up to 50 meV left. The size correction (after Kumagai and Oba) uses a static permittivity of 12.6 to 13.7 by axis.", "This Li has no valence electron left to give once the defect's charge is −1, so at +1 the further holes are on the host's atoms. Only the nearest neighbours are listed, so longer bonds may be left out. HSE06 often makes so wide a gap too narrow, by a few tenths of an eV or, in the widest, by over 2 eV, so levels may lie further from one edge or both than is given, and one just inside the true gap may be missed. The edges' error also passes into the formation energies of charged states, and of those with a shallow or localised carrier.", "The remaining notes are on the crystal's structure and ground state.", "The gap in r²SCAN is typically 20 to 30% too narrow, by our tests."], "caution": "Some of these results are doubtful; see the notes after them.", "structure": {"cell": {"a": 7.222, "b": 3.485, "c": 13.917}, "sites": [["Sr", "4c", 0.0912, 0.25, 0.2175], ["Sr", "4c", 0.2196, 0.25, 0.9514], ["Zn", "4c", 0.1121, 0.25, 0.6248], ["O", "4c", 0.0197, 0.25, 0.4], ["O", "4c", 0.1655, 0.25, 0.7667], ["O", "4c", 0.363, 0.25, 0.5711]], "relaxed_in": "r²SCAN", "starting_structure": "a guess, made by putting other elements into another crystal's structure, and relaxing or resizing it with learned potentials"}, "values": {"host_band_gap_eV": 4.3, "stable_charges": [1, 0, -1], "transition_levels": [{"charges": "+1/0", "above_valence_band_eV": null, "below_conduction_band_eV": null}, {"charges": "0/-1", "above_valence_band_eV": 1.0, "below_conduction_band_eV": 3.3, "kind": "hole localised at the defect"}], "formation_energy_with_fermi_level_at_valence_band_top_eV": {"+1": 0.9, "0": 0.94, "-1": 1.93}, "formation_energy_with_fermi_level_in_mid_gap_eV": -0.21, "growth_for_these_energies": {"favours_the_defect": "most", "chemical_potentials_from_elements_at_0_K_eV": {"Li": -2.45, "Zn": -2.24}, "in_equilibrium_with": ["the phases into which the crystal would decompose, in its place", "O₂ gas at 1000 K and 1 bar", "solid SrO from the Materials Project", "solid SrZnO₂ from the Materials Project", "solid Li₆ZnO₄ from the Materials Project"]}, "unpaired_electrons": {"+1": 0, "0": 1, "-1": 0}, "capture_of_a_carrier": {"charge_before": 0, "captures": "electron", "zero_phonon_line_eV": 3.3, "relaxation_energy_eV": 0.97, "mean_phonon_energy_meV": 46, "huang_rhys_factor": 21.0, "classical_barrier_to_nonradiative_capture_eV": 1.4, "emission_peak_if_radiative_eV": 2.33, "emission_width_at_300_K_eV": 0.59}}, "ground_state": {"method": "r²SCAN", "program": "our DFT code", "energy_above_hull_meV_per_atom": 6, "magnetic_order": "none"}, "notes_on_the_results": {"notes": ["Aligned by the mean electrostatic potential, HSE06's valence-band top lies 0.79 eV below r²SCAN's, and its conduction-band bottom 0.22 eV above r²SCAN's, whose gap is 3.29 eV with the supercell's settings. Unless it is said below, a deep level stays put while those edges move, so its depth changes by that edge's shift.", "The level (+1/0) isn't settled, since if the localised hole comes out too deep, it comes out too near the valence band. The crossing (+1/−1) doesn't depend on that, and lies 0.52 eV above the valence-band top. At the level (0/−1) the hole is localised on a single O (one with 1 Li and 5 Sr neighbours). Its energy is taken from the orbital that it empties, in the distorted cell with that orbital filled, since r²SCAN would spread it out, and moves with the valence-band top from r²SCAN to HSE06.", "At a charge of −1, it has 4 O at 1.95 to 2.11 Å, where Zn had 4 O at 1.96 to 2.02 Å. At a charge of +1, it has 4 O at 1.83 to 1.97 Å, where Zn had 4 O at 1.96 to 2.02 Å, and lies 0.6 Å off the site, and one O atom has moved 0.9 Å towards the defect's site, and two O have formed a bond of 1.54 Å. At a charge of 0 the defect has the localised hole. 63% of its orbital is on one O, with 21% on another O nearby. The first O's bond to Li, of 2.00 Å, lengthens by 0.01 Å, and its 5 bonds to Sr, of 2.52 Å, lengthen by between 0.05 and 0.22 Å.", "These energies put the crystal 6 meV per atom above its competing phases of other formulas, which is within the functional's error, so it is taken as level with them, which narrows the chemical potentials' range or fixes them.", "At a charge of 0 the defect can capture an electron from the conduction-band bottom, which frees 3.30 eV. The atoms then move, by 2.5 amu^½ Å in mass-weighted distance, and give 0.97 eV to phonons, so the emission peaks at 2.33 eV. Of that relaxation, 0.32 eV is the correction for the cell's size, mostly for the ions' polarisation beyond it. The motion and its forces are only those within the cell. By the forces that set off that motion, the phonons' mean energy is 46 meV, and so the Huang–Rhys factor is 21. That makes the band 0.50 eV wide at half its height in the cold, and 0.59 eV at 300 K. The two states' parabolas cross 1.4 eV up, which is the classical barrier to capture without light. Any error in HSE06's gap passes into these energies. Stiff modes rule the phonons' mean energy, so the Huang–Rhys factor is a lower bound. In our tests in GaN, this method's emission peaks were 0.15 to 0.9 eV too low.", "By this method a hole also traps itself in the perfect crystal, by 0.44 eV, so no more than the rest of its depth binds it to the defect.", "These numbers aren't settled, and are only for information. Counted from the valence-band top, the runs put the level (+1/0) at 0.03 eV.", "O₂ is taken as no richer than at 1000 K and 1 bar, and all else is at 0 K. With the Fermi level less than 2.36 eV below the conduction-band bottom its energy is below zero, so it would form until it had pushed the Fermi level back."]}, "run_times": {"this_property": ["Our DFT code, r²SCAN single point (24 atoms, 30 k-points): 18 s on 4 vCPUs (AMD EPYC).", "Our DFT code, HSE06 single point (24 atoms, 24 k-points): 64 s on 16 vCPUs (AMD EPYC).", "Our DFT code, r²SCAN single point with band energies (24 atoms, 72 k-points, bands at 4 k-points): 26 s on 4 vCPUs (AMD EPYC).", "Our DFT code, r²SCAN DFPT Γ-point phonons, permittivity and Born charges with their ground state (24 atoms, 30 k-points, further k-points of its own for the field's response): 78 s on 16 vCPUs (AMD EPYC).", "pydefect, finite-size charge corrections, 15 runs: 2 to 7 s each on 4 vCPUs, summing to 51 s.", "Its runs, timed or not, include those on the perfect crystal, and any on an element, but not those behind its hull of competing phases."]}}